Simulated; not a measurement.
{"formula": "SrGd1.25Y0.75O4", "space_group": "Pnma", "property": "random alloy", "of": {"alloy": "Sr(Gd1-xYx)2O4", "x": 0.375}, "method": {"name": "r²SCAN on a special quasirandom cell of 56 atoms, at 0 K and without the entropy of mixing; the gap is HSE06's without spin–orbit coupling, from that cell's highest filled level to its lowest empty one", "program": "The DFT code, and icet 4.0 for the arrangement", "known_error": "In our tests on crystals other than halides to which it gave 4 to 6 eV, HSE06 missed 14 measured band gaps by 0.4 eV on average, nearly always too narrow, and 28 edges of absorption by as much, either way."}, "notes": ["The gap is that of one small arrangement, whose outermost levels may lie on a few atoms, so it can differ in a larger cell.", "r²SCAN can choose the wrong magnetic order for an end member, or give one to a crystal that really has none.", "In so small a cell the nearest of the shared sites are filled in an ordered way, and not at random.", "The distances are means over each shared site's 6 nearest atoms.", "Y is spread evenly over 2 kinds of site, though real atoms may prefer one."], "structure": {"cell": {"a": 10.115, "b": 3.447, "c": 12.002}, "sites": [["Sr", "4c", 0.2516, 0.25, 0.149], [{"Gd": 0.625, "Y": 0.375}, "4c", 0.42, 0.25, 0.3884], [{"Gd": 0.625, "Y": 0.375}, "4c", 0.4244, 0.25, 0.8883], ["O", "4c", 0.0117, 0.25, 0.2839], ["O", "4c", 0.1283, 0.25, 0.5192], ["O", "4c", 0.2131, 0.25, 0.8218], ["O", "4c", 0.4262, 0.25, 0.5785]], "relaxed_in": "r²SCAN", "starting_structure": "one between the relaxed SrGd2O4 and SrY2O4, both begun in the structure of SrGd2O4, which is a measured one from the Crystallography Open Database"}, "values": {"band_gap_eV": 5.12, "mixing_energy_meV_per_atom": 1.1, "interaction_parameter_eV_per_shared_site": 0.016, "formation_energy_eV_per_atom": -3.552, "net_spin_moment_μB_per_atom": 0.0, "mean_sizes_of_spin_moments_in_atomic_spheres_μB": {"Gd": 6.84}, "density_g_per_cm3": 6.59, "volume_Å3_per_atom": 14.94, "volume_above_vegards_law_percent": 0.0, "mean_nearest_neighbour_distances_Å": {"Gd–O": 2.33, "Y–O": 2.3}}, "ground_state": {"method": "r²SCAN", "program": "dft", "energy_above_hull_meV_per_atom": 1}, "notes_on_the_results": {"notes": ["The cell's spins were started in the antiferromagnetic order that was found for SrGd2O4. No other start was tried, so a lower state may exist, and a real alloy's spins may be disordered. The mixing energy is taken from each end member's own lowest state, which for SrY2O4 has no moments.", "The structure is the supercell's average, in SrGd2O4's symmetry, and the atoms lie up to 0.05 Å from its sites. A learned potential took the relaxation's first steps, and DFT finished it.", "The formation energy is relative to fcc Sr (ferromagnetic in r²SCAN, unlike the real metal; the moments lower that metal by about 8 meV per Sr atom), ferromagnetic hcp Gd, hcp Y (ferromagnetic in r²SCAN, unlike the real metal; the moments lower that metal by about 40 meV per Y atom) and O₂ molecules."]}, "run_times": {"this_property": ["The learned potential PET-OMat, first guess at the structure, which DFT may not use (28 atoms): 11 s on 4 vCPUs (AMD EPYC).", "r²SCAN single point, 14 runs (28 atoms, spin-polarised): from 27 s (24 k-points, light settings) to 2.5 min (108 k-points) on 4 vCPUs, summing to 11 min.", "r²SCAN single point, 44 runs (spin-polarised): from 8 s (28 atoms, 24 k-points, light settings) to 61 s (28 atoms, 108 k-points) on 16 vCPUs (AMD EPYC), summing to 11 min.", "r²SCAN relaxation, 2 runs (28 atoms, spin-polarised): 60 s (24 k-points, 5 steps) and 76 s (20 k-points, 6 steps) on 4 vCPUs (Intel Xeon 6975P-C).", "r²SCAN single point with band energies (28 atoms, 108 k-points, bands at 52 k-points, spin-polarised): 5.4 min on 4 vCPUs (Intel Xeon 6975P-C).", "r²SCAN single point with band energies (28 atoms, 108 k-points, bands at 4 k-points, spin-polarised): 36 s on 16 vCPUs (AMD EPYC).", "The learned potential PET-MAD, first guess at the structure, which DFT may not use (28 atoms): 17 s on 4 vCPUs (AMD EPYC).", "r²SCAN single point (28 atoms, 24 k-points, spin-polarised): 30 s on 4 vCPUs (AMD EPYC).", "r²SCAN single point, 2 runs: 12 s (28 atoms, 96 k-points) and 2.6 min (56 atoms, 54 k-points, spin-polarised) on 16 vCPUs (AMD EPYC).", "r²SCAN relaxation, 2 runs: 12 s (28 atoms, 24 k-points, 5 steps) and 79 s (56 atoms, 16 k-points, spin-polarised, 4 steps) on 16 vCPUs (AMD EPYC).", "r²SCAN single point with band energies, 3 runs: from 12 s (28 atoms, 24 k-points, bands at 66 k-points) to 6.8 min (56 atoms, 54 k-points, bands at 85 k-points, spin-polarised) on 16 vCPUs (AMD EPYC), summing to 10 min.", "r²SCAN single point with band energies (28 atoms, 24 k-points, bands at 4 k-points): 20 s on 4 vCPUs (AMD EPYC).", "The learned potential PET-OMat, relaxations of the shaken end members, with the choice of their supercell (56 atoms): 38 s on 4 vCPUs (AMD EPYC).", "icet and the learned potential PET-OMat, search for a special quasirandom structure, and its relaxation to start DFT from (56 atoms): 38 s on 4 vCPUs (AMD EPYC).", "HSE06 single point (56 atoms, 6 k-points, spin-polarised): 70 s on 32 vCPUs (AMD EPYC).", "Together these used 9.0 vCPU-hours.", "Its runs, timed or not, include those on its pure end members."]}}